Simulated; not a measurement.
{"formula": "CaZn(CO3)2", "space_group": "R-3", "property": "lattice thermal conductivity", "of": {"temperature_K": 300}, "method": {"name": "the phonons' Boltzmann equation with three-phonon, four-phonon and isotope scattering, and wave-like tunnelling between branches, on forces from r²SCAN", "program": "The DFT code, phono3py 4.13 and FourPhonon 1.3, with our own scripts for the force constants", "known_error": "In our test of r²SCAN near 300 K on 44 crystals that are bonded in three dimensions, it lay typically 13% above single crystals' measured values and 50% above polycrystals', and one in ten was off by a factor of 2."}, "notes": ["The crystal is taken as perfectly ordered, and any mixing of its elements on one kind of site, as in a solid solution, would usually lower the conductivity, and greatly if their masses differ widely.", "The conductivity is a mean over directions, for the perfect lattice as it is at 0 K, whether or not that survives to this temperature.", "The force constants were fitted to the forces in 142 randomly displaced supercells, with Born charges found by perturbation theory with r²SCAN.", "The strongest bonds set the cubic forces' share, which says little of a loosely held atom.", "The carriers' medians are weighted by the heat that each mode carries, and that of the free path needn't be the product of the other two. These medians follow whichever modes still carry the heat, so more scattering can raise them.", "Branches are counted from the lowest at each wavevector.", "The phonons' mesh has 1,089 wavevectors, and a listed mode's share of the heat is that of all its equivalent wavevectors together. The modes nearest Γ also stand for the longer waves that the mesh misses, so their shares, and those of the lowest frequencies, depend on the mesh.", "Tunnelling between branches is in the conductivity, and is left out of the shares of the heat and of the medians.", "The grains' walls are taken to scatter every phonon. The values by axis within one grain have the bulk crystal's tunnelling.", "Wavevectors q are in the reciprocal axes of the conventional cell.", "The remaining notes are on the crystal's structure and ground state.", "The gap in r²SCAN is typically 20 to 30% too narrow, by our tests."], "values": {"conductivity_W_per_m_K": 4.3, "conductivity_by_axis_W_per_m_K": {"a": 4.5, "b": 4.5, "c": 3.9}, "isotopically_pure_conductivity_W_per_m_K": 4.3, "conductivity_in_100_nm_grains_W_per_m_K": 3.4, "conductivity_by_axis_within_one_100_nm_grain_W_per_m_K": {"a": 3.7, "b": 3.7, "c": 2.8}, "frequency_below_which_heat_is_carried_in_100_nm_grains_cm-1": {"50%": 90, "90%": 210}, "percent_of_heat_by_the_lowest_three_branches_in_100_nm_grains": 71, "lattice_thermal_diffusivity_mm2_per_s": 1.8, "isochoric_heat_capacity_MJ_per_m3_K": 2.45, "heat_carriers": {"median_free_path_nm": 15, "median_speed_km_per_s": 3.4, "median_lifetime_ps": 3.6, "percent_of_heat_capacity_that_carries_half_the_heat": 1.2}, "frequency_below_which_heat_is_carried_cm-1": {"50%": 77, "90%": 195}, "percent_of_heat_by_frequency_cm-1": {"0 to 50": 25, "50 to 75": 25, "75 to 100": 16, "100 to 125": 11, "125 to 150": 5, "150 to 175": 4, "175 to 200": 4, "200 to 225": 4, "225 to 250": 2, "over 250": 4}, "percent_of_heat_by_branch": {"1": 23, "2": 29, "3": 25, "4": 3, "5": 2, "6": 2, "7 to 30": 15}, "modes_that_carry_the_most_heat": [{"branch": 3, "at": "q = (1/11, 0, 0)", "equivalent_wavevectors": 6, "frequency_cm-1": 55, "speed_km_per_s": 7.4, "lifetime_ps": 9.6, "percent_of_heat": 5.1}, {"branch": 3, "at": "q = (0, 0, 1/3)", "equivalent_wavevectors": 2, "frequency_cm-1": 40, "speed_km_per_s": 5.7, "lifetime_ps": 41, "percent_of_heat": 4.6}, {"branch": 2, "at": "q = (1/11, 0, 0)", "equivalent_wavevectors": 6, "frequency_cm-1": 31, "speed_km_per_s": 4.5, "lifetime_ps": 23, "percent_of_heat": 4.6}, {"branch": 2, "at": "q = (1/11, 0, 1/3)", "equivalent_wavevectors": 6, "frequency_cm-1": 34, "speed_km_per_s": 3.5, "lifetime_ps": 35, "percent_of_heat": 3.7}, {"branch": 3, "at": "q = (0, 1/11, 1/3)", "equivalent_wavevectors": 6, "frequency_cm-1": 63, "speed_km_per_s": 6.2, "lifetime_ps": 8.9, "percent_of_heat": 2.9}, {"branch": 1, "at": "q = (0, 1/11, 1/3)", "equivalent_wavevectors": 6, "frequency_cm-1": 35, "speed_km_per_s": 3.7, "lifetime_ps": 19, "percent_of_heat": 2.1}, {"branch": 1, "at": "q = (1/11, 0, 1/3)", "equivalent_wavevectors": 6, "frequency_cm-1": 29, "speed_km_per_s": 3.4, "lifetime_ps": 20, "percent_of_heat": 1.9}, {"branch": 3, "at": "q = (1/11, 0, 1/3)", "equivalent_wavevectors": 6, "frequency_cm-1": 70, "speed_km_per_s": 6.8, "lifetime_ps": 4.9, "percent_of_heat": 1.9}], "heat_capacity_weighted_anharmonic_linewidth_percent_of_frequency": 2.9, "cubic_forces_at_classical_thermal_displacements_percent_of_harmonic": 13, "four_phonon_percent_of_heat_carrying_phonons_scattering": 11, "tunnelling_percent_of_conductivity": 10}, "structure": {"cell": {"a": 4.812, "c": 16.017}, "sites": [["Ca", "3a", 0, 0, 0], ["Zn", "3b", 0, 0, 0.5], ["C", "6c", 0, 0, 0.2423], ["O", "18f", 0.0275, 0.2799, 0.2436]], "relaxed_in": "r²SCAN", "starting_structure": "a calculated one from the Materials Project"}, "ground_state": {"method": "r²SCAN", "program": "dft", "energy_above_hull_meV_per_atom": 1, "magnetic_order": "none"}, "notes_on_the_results": {"notes": ["The conductivity would be 13% higher without four-phonon scattering, and 1% higher in the relaxation-time approximation.", "Our own correction for the longest sound waves, which phono3py's mesh samples poorly, gives 12% of the conductivity.", "Tunnelling isn't calculated again for the mean values without four-phonon scattering, with one isotope of each element and in grains, but is held at 0.44 W/(m K).", "By the fitted force constants, the lowest optical mode at Γ is 134 cm⁻¹, with 67% of its kinetic energy on O, 17% on Zn and 12% on Ca; and the lowest mode of the waves that double the cell, at q = (0, 1/2, 1), is 67 cm⁻¹, moving the atoms mostly perpendicular to c, with 36% of its kinetic energy on Zn, 33% on O and 26% on Ca.", "A separate calculation of its harmonic spectrum, by frozen waves, found no imaginary mode at its own wavevectors."]}, "run_times": {"this_property": ["Drawing of randomly displaced supercells: 2 s on 4 vCPUs (AMD EPYC).", "r²SCAN single point, 140 runs: from 5 s (30 atoms, 6 k-points) to 26 s (50 atoms, 9 k-points) on 4 vCPUs (AMD EPYC), summing to 30 min.", "r²SCAN single point, 6 runs (50 atoms, 12 k-points): 7 to 15 s each on 16 vCPUs, summing to 60 s.", "r²SCAN DFPT permittivity and Born charges with their ground state (10 atoms, 98 k-points, further k-points of its own for the field's response): 5 s on 16 vCPUs (AMD EPYC).", "phono3py and FourPhonon, phonon Boltzmann transport with three-phonon scattering and randomly sampled four-phonon processes, after a fit of force constants to given forces (10 atoms, 1,089 three-phonon q-points): 3.8 min on 16 vCPUs (AMD EPYC).", "Together these used 3.3 vCPU-hours."]}}